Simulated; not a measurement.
{"title": "B₂H₆(g) → BH₃* + BH₃(g), at the two atoms of one dimer (bare Ge and bare Ga) on otherwise H-covered Ge(001)-2×1", "sort": "dissociative adsorption", "process": "epitaxy on Ge from the vapour, or its doping, pretreatment or contamination", "equation": "B₂H₆(g) → BH₃* + BH₃(g)", "surface": "H-covered Ge(001)-2×1: rows of dimers, eight to a cell. Each dangling bond bears H, except at the reacting site. The site is the two atoms of one dimer (Ge and Ga), which are bare. What it costs to uncover a site isn't counted. In the equation, * marks a group on the surface.", "molecules": ["diborane"], "series": [{"series": "dissociative adsorption, as the site's atoms change (reaction: B₂H₆(g) → BH₃* + BH₃(g); crystal: Ge; face: (001)-2×1; cover of the other sites: H; site: the two atoms of one dimer)", "what_changes": "the site's atoms", "here": "at the two atoms of one dimer (bare Ge and bare Ga)"}, {"series": "dissociative adsorption, as the reaction changes (crystal: Ge; face: (001)-2×1; cover of the other sites: H; at the two atoms of one dimer (bare Ge and bare Ga))", "what_changes": "the reaction", "here": "B₂H₆(g) → BH₃* + BH₃(g)"}], "method": {"slab": "The slab has 7 atomic layers, and was built at the bulk's r²SCAN+rVV10 lattice constants. Its lowest two layers are held, as is the underside's ending of H. The top's reconstruction and cover were chosen, and weren't tested against others. For this record DFT relaxed all but the 64 held atoms of the slab's 158 (GaGe₁₁₁H₄₆), in a periodic cell of 16.00 by 16.00 Å at 90° (2.56 nm²) that is 27.5 Å high.", "dft": "Plane-wave PAW DFT in our DFT code, with a cutoff of 510 eV (around which the plane waves fade out), the single k-point (0.25, 0.25), Gaussian smearing of 0.02 eV and a dipole correction. Each gas is one molecule in a box, at the same cutoff. Structures were converged on r²SCAN+rVV10's own forces, to 0.03 eV/Å unless a doubt says otherwise, by our optimiser, in which a learned potential only chooses the next point. Each energy is then a single point with a search for lower electronic states, magnetic ones included. The values in HSE06-D3(BJ), rev-vdW-DF2 and RPBE are such single points on r²SCAN+rVV10's structures, and not those methods' own minima or saddles. RPBE has no dispersion term, so can put a state that dispersion binds, as it does a large adsorbed molecule, far too high.", "search": "Paths were searched with the potential PET-MAD (PET-MAD-S 1.6, learned from r²SCAN without spin), with D3(BJ) added. From 2 choices of reacting atoms it relaxed 109 poses with the bonds half made, tried to climb from 21 of them to saddles, and drove the bonds from 10 other starts, and found 11 paths, repeats included. The choices were of these sorts: one BH₃ stays on the Ge atom; one BH₃ stays on the Ga atom. 3 of the lowest paths were then tried in DFT. The record gives one that runs downhill from the gas if there is one, and otherwise the lowest, preferring those without side reactions. Each saddle has a negative curvature in DFT, and was followed down on both sides. A lower path, or another reaction altogether, may exist. Any barrier between the gas and the path's start wasn't searched for in DFT.", "clusters": "A value “on a cluster” is the slab's in HSE06-D3(BJ), plus the named method's less HSE06-D3(BJ)'s on H18B2GaGe8, which is cut from each structure around the reacting atoms, with H on its 12 cut bonds. A gas is its own cluster. Those runs are our DFT code's, all-electron and scalar-relativistic, with the functionals in x2c-TZVPPall with added diffuse functions, and with no counterpoise correction. Whatever the cluster leaves out, such as most of a molecule's binding by dispersion, stays the hybrid's. As a test of the cut, the change from r²SCAN+rVV10 to HSE06-D3(BJ) in the reaction energy differs by 0.00 eV between cluster and slab, or 0% of that value.", "zero_point_terms": "They are harmonic, from the vibrations of 12 atoms at and around the reacting bonds, with all the others held. Each is for r²SCAN+rVV10's own states, and needn't suit a method whose value is between others.", "warnings": "The optimiser's points go through the program's interface for dynamics, which can warn of a trajectory's energy whenever the search jumps to an unrelated structure. A real change of electronic state at a given structure shows against its single point, and is then listed as a doubt."}, "known_errors": ["This sort of step missed our check against measurements. Against 3 measured activation energies of hydrides' and HCl's sticking on Si(001) and Ge(001), with zero-point terms added and the lowest of our mechanisms for each, r²SCAN+rVV10 was off by 0.33 eV on average (98% of their mean size), and too low in each. On the same structures the error was 0.26 eV (77%) in HSE06-D3(BJ), 0.21 eV (62%) in rev-vdW-DF2, 0.19 eV (57%) in RPBE. An apparent activation energy of sticking is only a rough measure of the saddle's energy from the gas.", "In 94 random steps of this kind, a second search with two to four times the tries found a path more than 0.1 eV lower, or one with no barrier, in 6, where barriers averaged 1.0 eV. Six slower ones hadn't ended, and neither search can find a mechanism that wasn't among its routes.", "On our structures, mostly of non-metals, VASP's single points repeated 133 of r²SCAN+rVV10's barriers to 0.008 eV on average (1% of their mean size), and 159 reaction energies to 0.012 eV (1%). A finer k-mesh moved such values by under 0.01 eV on average (under 1%), and by 0.17 eV at most.", "Energies are electronic ones, extrapolated to no smearing, with no zero-point, thermal or entropy terms and no spin–orbit coupling. They hold for this slab and coverage, and the slab's size wasn't varied for this case."], "reacting_bonds": {"site_and_mechanism": "one BH₃ stays on the Ga atom", "bonds_to_form": ["B159–Ga12"], "bonds_to_break": ["B159–B160", "B159–H161", "B160–H162"]}, "outcome": "One saddle was found on the path. After that the atoms had to be dragged into the product's bonding, and fell out of it when they were let go, so the path's end is no minimum. The path's end lies 0.43 eV above the saddle, so the whole step needs more than its barrier. The path's largest rise is from the adsorbed complex to the products apart.", "values": [{"quantity": "barrier, for a part of the step", "definition": "The energy of the saddle less that of the adsorbed complex. The path itself starts 0.05 eV above the latter, and no barrier between those two was calculated.", "eV": {"r²SCAN+rVV10": 0.45, "HSE06-D3(BJ)": 0.52, "rev-vdW-DF2": 0.5, "RPBE": 0.45, "ωB97M-V on a cluster": 0.65}, "agreement": "The slab's 3 methods with dispersion span 0.07 eV, or 16% of r²SCAN+rVV10's value.", "zero_point_term_to_add_eV": {"r²SCAN+rVV10": -0.09}}, {"quantity": "saddle's energy from the gas, for a part of the step", "definition": "The energy of the saddle less that of the reactants apart. It's negative where the saddle lies below the gas's level.", "eV": {"r²SCAN+rVV10": 0.09, "HSE06-D3(BJ)": 0.07, "rev-vdW-DF2": 0.19, "RPBE": 0.6, "ωB97M-V on a cluster": 0.26}, "agreement": "The slab's 3 methods with dispersion agree on the sign, and span 0.12 eV. RPBE, without dispersion, has the same sign as r²SCAN+rVV10.", "zero_point_term_to_add_eV": {"r²SCAN+rVV10": -0.06}}, {"quantity": "largest rise", "definition": "Each method's own largest rise from one state to a later one, between the reactants and the products, among the states that it calculated. In r²SCAN+rVV10 it's from the adsorbed complex to the products apart.", "eV": {"r²SCAN+rVV10": 0.99, "HSE06-D3(BJ)": 1.1, "rev-vdW-DF2": 1.04, "RPBE": 0.9, "ωB97M-V on a cluster": 0.98}, "agreement": "The slab's 3 methods with dispersion span 0.11 eV, or 11% of r²SCAN+rVV10's value.", "zero_point_term_to_add_eV": {"r²SCAN+rVV10": -0.23}}, {"quantity": "adsorption energy", "definition": "The energy of the adsorbed complex less that of the reactants apart. It's negative where the gas binds, before it reacts. Only places near the reacting sites were searched.", "eV": {"r²SCAN+rVV10": -0.36, "HSE06-D3(BJ)": -0.44, "rev-vdW-DF2": -0.31, "RPBE": 0.15, "ωB97M-V on a cluster": -0.4}, "agreement": "The slab's 3 methods with dispersion agree on the sign, and span 0.13 eV, or 36% of r²SCAN+rVV10's value. RPBE, without dispersion, has the opposite sign to r²SCAN+rVV10.", "zero_point_term_to_add_eV": {"r²SCAN+rVV10": 0.03}}, {"quantity": "reaction energy", "definition": "The energy of the products apart less that of the reactants apart. It's negative where the step releases energy. The surface after was relaxed from this path's end, and may not be in its lowest form.", "eV": {"r²SCAN+rVV10": 0.63, "HSE06-D3(BJ)": 0.66, "rev-vdW-DF2": 0.73, "RPBE": 0.9, "ωB97M-V on a cluster": 0.58}, "agreement": "The slab's 3 methods with dispersion agree on the sign, and span 0.10 eV, or 16% of r²SCAN+rVV10's value. RPBE, without dispersion, has the same sign as r²SCAN+rVV10.", "zero_point_term_to_add_eV": {"r²SCAN+rVV10": -0.2}}], "notes": ["Where two minima follow each other on the path, the saddle between them wasn't located. They can differ in conformation or in bonding.", "A separate search over sites and conformers found no product of this equation alone that lies more than 0.05 eV below this path's.", "No rate is given, since the barrier or the vibrations that were calculated don't support one."], "states": {"about": "All of these are r²SCAN+rVV10's, unless a key names another method. An atom's number is its place in the cell, and a bonded neighbour is any atom within about 1.3 times the sum of the covalent radii, which at a saddle can be a mere contact. Energies count from the surface before the step, with any arriving gas far away. An imaginary wavenumber is from DFT's curvature along a direction that the optimiser's model gave, so its size is a lower limit. Stiff vibrations are the harmonic ones above 1300 cm⁻¹, of the atoms around the reacting bonds alone. Bader's charges are left out where their basins were doubtful, and on a slab with covalent bonds between like atoms, where their signs can mislead. Löwdin's are on another scale, and are too positive by the electrons that their orbitals miss, as their mean shows. Atoms' moments are Hirshfeld's. A slab's gap and edges are those of the whole thin slab at its k-points, surface states and underside included, so they aren't the material's own. Those points omit Γ, so they can overstate even the slab's gap, and serve only to compare states. Where a molecule has no bound empty level, its LUMO is a state of its box. The dipole is the whole cell's, and is positive where its positive end is on top.", "in_order": [{"state": "the surface before the step", "is": "a minimum", "bonded_neighbours_Å": {"Ga12": "Ge28 2.41, Ge24 2.41, Ge11 2.48"}, "loewdin_charges_e": {"Ga12": 0.13, "mean of all atoms": 0.03}, "moments_muB": {"cell": 1.0, "Ge11": 0.53}, "gap_eV": {"r²SCAN+rVV10": 0.83, "HSE06-D3(BJ)": 1.15}, "band_edges_from_the_vacuum_eV": {"r²SCAN+rVV10": {"highest_filled": -4.98, "lowest_empty": -4.15}, "HSE06-D3(BJ)": {"highest_filled": -5.12, "lowest_empty": -3.97}}, "dipole_e_Å": 0.23}, {"state": "the arriving gas", "is": "a molecule of B₂H₆", "lengths_Å": {"B159–B160": 1.75, "B159–H161": 1.31, "B160–H162": 1.31}, "stiff_vibrations_per_cm": [1711, 1884, 2027, 2189, 2600, 2614, 2691, 2706], "bonded_neighbours_Å": {"B159": "H163 1.19, H164 1.19, H162 1.31, H161 1.31, B160 1.75", "B160": "H166 1.19, H165 1.19, H161 1.31, H162 1.31, B159 1.75", "H161": "B160 1.31, B159 1.31", "H162": "B159 1.31, B160 1.31"}, "loewdin_charges_e": {"B159": -0.15, "B160": -0.15, "H161": 0.21, "H162": 0.21, "mean of all atoms": 0.05}, "homo_lumo_gap_eV": {"r²SCAN+rVV10": 6.54, "HSE06-D3(BJ)": 7.48}}, {"state": "the adsorbed complex", "is": "a minimum off the path, the lowest that was found with the gas whole, which may lie at another site", "energy_eV": -0.36, "lengths_Å": {"B159–B160": 1.75, "B159–H161": 1.31, "B160–H162": 1.32, "H164–Ga12": 2.14, "B159–Ga12": 2.8}, "stiff_vibrations_per_cm": [1666, 1833, 2034, 2168, 2421, 2616, 2670, 2715], "bonded_neighbours_Å": {"Ga12": "Ge28 2.41, Ge24 2.42, Ge11 2.49", "B159": "H163 1.19, H164 1.21, H161 1.31, H162 1.31, B160 1.75", "B160": "H166 1.19, H165 1.19, H162 1.32, H161 1.33, B159 1.75", "H161": "B159 1.31, B160 1.33", "H162": "B159 1.31, B160 1.32", "H164": "B159 1.21"}, "loewdin_charges_e": {"Ga12": 0.12, "B159": -0.17, "B160": -0.15, "H161": 0.21, "H162": 0.23, "H164": 0.07, "mean of all atoms": 0.03}, "moments_muB": {"cell": 1.0, "Ge11": 0.54}, "gap_eV": {"r²SCAN+rVV10": 0.86, "HSE06-D3(BJ)": 1.18}, "dipole_e_Å": 0.38}, {"state": "the path's start", "is": "a minimum", "energy_eV": -0.31, "lengths_Å": {"B159–Ga12": 2.89, "B159–B160": 1.74, "B159–H161": 1.31, "B160–H162": 1.33}}, {"state": "the saddle", "is": "a saddle", "energy_eV": 0.09, "lengths_Å": {"B159–Ga12": 2.44, "B159–B160": 1.92, "B159–H161": 1.82, "B160–H162": 1.34}, "angles_deg": {"B160–B159–Ga12": 128, "H161–B159–Ga12": 131}, "imaginary_wavenumber_per_cm": 330, "stiff_vibrations_per_cm": [1780, 2027, 2147, 2440, 2561, 2628, 2644], "bonded_neighbours_Å": {"Ga12": "H163 1.84, Ge28 2.41, Ge24 2.41, Ge11 2.55, B159 2.44", "B159": "H164 1.19, H163 1.25, H162 1.28, B160 1.92, Ge11 2.43, Ga12 2.44", "B160": "H166 1.20, H165 1.20, H161 1.22, H162 1.34, B159 1.92", "H161": "B160 1.22", "H162": "B159 1.28, B160 1.34"}, "loewdin_charges_e": {"Ga12": 0.19, "B159": -0.2, "B160": -0.37, "H161": 0.14, "H162": 0.19, "mean of all atoms": 0.03}, "moments_muB": {"cell": 1.0, "Ge11": 0.44}, "gap_eV": {"r²SCAN+rVV10": 0.75, "HSE06-D3(BJ)": 1.07}, "dipole_e_Å": -0.11, "other_bonds_since_the_reactants": "Ge11–B159 and Ga12–H163 formed"}, {"state": "intermediate 1", "is": "a minimum", "energy_eV": 0.01, "lengths_Å": {"B159–Ga12": 2.34, "B159–B160": 2.18, "B159–H161": 2.35, "B160–H162": 1.39}, "other_bonds_since_the_reactants": "Ge11–B159 and Ga12–H163 formed"}, {"state": "the path's end", "is": "no minimum, but the point to which the atoms were dragged", "energy_eV": 0.52, "lengths_Å": {"B159–Ga12": 2.32, "B159–B160": 3.65, "B159–H161": 3.71, "B160–H162": 2.8}, "other_bonds_since_the_reactants": "Ge11–B159 and Ga12–H163 formed"}, {"state": "the surface after the step", "is": "a minimum", "lengths_Å": {"B159–Ga12": 2.31}, "stiff_vibrations_per_cm": [1375, 1910, 2509, 2600], "bonded_neighbours_Å": {"Ga12": "H163 1.76, B159 2.31, Ge28 2.40, Ge24 2.40, Ge11 2.67", "B159": "H164 1.20, H162 1.20, H163 1.29, Ge11 2.15, Ga12 2.31", "H162": "B159 1.20"}, "loewdin_charges_e": {"Ga12": 0.25, "B159": -0.5, "H162": 0.08, "mean of all atoms": 0.03}, "moments_muB": {"cell": 1.0, "Ge11": 0.44, "Ga12": 0.13}, "gap_eV": {"r²SCAN+rVV10": 0.77, "HSE06-D3(BJ)": 1.09}, "band_edges_from_the_vacuum_eV": {"r²SCAN+rVV10": {"highest_filled": -5.05, "lowest_empty": -4.28}, "HSE06-D3(BJ)": {"highest_filled": -5.19, "lowest_empty": -4.1}}, "dipole_e_Å": 0.08, "other_bonds_since_the_reactants": "Ge11–B159 and Ga12–H163 formed"}, {"state": "the leaving gas", "is": "a molecule of BH₃", "stiff_vibrations_per_cm": [2560, 2692, 2692], "bonded_neighbours_Å": {"B160": "H165 1.19, H161 1.19, H166 1.19", "H161": "B160 1.19"}, "loewdin_charges_e": {"B160": 0.02, "H161": 0.06, "mean of all atoms": 0.05}, "homo_lumo_gap_eV": {"r²SCAN+rVV10": 6.27, "HSE06-D3(BJ)": 7.16}}]}, "structures": {"about": "Positions in Å of the reacting groups and the atoms that hold them, with the vacuum along +z. The slab is periodic in its plane, so two bonded atoms may be printed a cell apart. The minima and saddles are r²SCAN+rVV10's.", "the path's start": "Ge11 8.67 8.00 15.40; Ga12 11.16 8.00 15.11; Ge24 11.94 5.94 14.11; Ge28 11.94 10.06 14.12; B159 11.26 7.82 17.99; B160 11.19 9.15 19.13; H161 12.00 8.11 19.04; H162 10.41 8.81 18.11; H163 11.97 8.00 17.02; H164 10.71 6.78 18.16; H165 11.78 10.14 18.86; H166 10.55 9.02 20.12", "the saddle": "Ge11 8.67 7.99 15.29; Ga12 11.22 8.00 15.12; Ge24 11.92 5.93 14.11; Ge28 11.93 10.08 14.12; B159 10.08 7.95 17.27; B160 10.01 9.33 18.60; H161 10.67 8.37 18.94; H162 9.49 9.09 17.39; H163 11.29 7.95 16.95; H164 9.63 6.91 17.61; H165 10.67 10.31 18.36; H166 8.99 9.44 19.21", "the surface after the step": "Ge11 8.61 8.00 15.32; Ga12 11.28 8.00 15.18; Ge24 11.91 5.94 14.11; Ge28 11.92 10.06 14.11; B159 9.91 7.99 17.04; H162 9.64 9.03 17.58; H163 11.19 8.01 16.93; H164 9.66 6.94 17.56"}, "run_times": ["relaxations with the learned potential PET-MAD and D3(BJ) (158 atoms): 37 s on 8 vCPUs (Intel Xeon).", "search for the step's paths with the learned potential PET-MAD and D3(BJ) (166 atoms): 8,164 s on 16 vCPUs (AMD EPYC).", "r²SCAN+rVV10 relaxation in our DFT code, with the learned potential PET-MAD choosing the steps, 11 runs (158 to 166 atoms): 640 to 3,420 s each on 16 vCPUs (AMD EPYC, Intel Xeon).", "r²SCAN+rVV10 single point in our DFT code, with a search for lower electronic states, 15 runs (158 to 166 atoms): 424 to 1,548 s each on 16 vCPUs (AMD EPYC, AMD EPYC 9755, Intel Xeon, Intel Xeon 6975P-C, Intel Xeon Platinum 8259CL).", "r²SCAN+rVV10 relaxation of a molecule in our DFT code, with the learned potential PET-MAD choosing the steps, 2 runs (4 to 8 atoms): 18 to 27 s each on 8 vCPUs (AMD EPYC, Intel Xeon).", "r²SCAN+rVV10 single point of a molecule in our DFT code, with a search for lower electronic states, 2 runs (4 to 8 atoms): 19 to 27 s each on 8 vCPUs (AMD EPYC, AMD EPYC 9755).", "a run of our DFT code that needed more memory (166 atoms): 14,170 s on 16 vCPUs (AMD EPYC).", "r²SCAN+rVV10 search for saddles and their ends in our DFT code, with the learned potential PET-MAD choosing the steps (166 atoms): 16,854 s on 32 vCPUs (Intel Xeon).", "search for the lowest product with the learned potential PET-MAD and D3(BJ) (166 atoms): 546 s on 16 vCPUs (AMD EPYC).", "rev-vdW-DF2 single point of a molecule in our DFT code, with a search for lower electronic states, 2 runs (4 to 8 atoms): 9 to 32 s each on 8 vCPUs (AMD EPYC, Intel Xeon).", "RPBE single point of a molecule in our DFT code, with a search for lower electronic states, 2 runs (4 to 8 atoms): 6 to 17 s each on 8 vCPUs (AMD EPYC, Intel Xeon).", "HSE06-D3(BJ) single point of a molecule in our DFT code, with a search for lower electronic states, 2 runs (4 to 8 atoms): 13 to 30 s each on 8 vCPUs (AMD EPYC, Intel Xeon).", "rev-vdW-DF2 single point in our DFT code, with a search for lower electronic states (158 atoms): 336 s on 16 vCPUs (AMD EPYC).", "RPBE single point in our DFT code, with a search for lower electronic states (158 atoms): 358 s on 16 vCPUs (AMD EPYC).", "HSE06-D3(BJ) single point in our DFT code, with a search for lower electronic states (158 atoms): 43 s on one H100.", "rev-vdW-DF2 single points on 3 structures in our DFT code, with a search for lower electronic states (166 atoms): 1,596 s on 16 vCPUs (AMD EPYC 9755).", "RPBE single points on 3 structures in our DFT code, with a search for lower electronic states (166 atoms): 1,671 s on 16 vCPUs (Intel Xeon).", "HSE06-D3(BJ) single points on 3 structures in our DFT code, with a search for lower electronic states (166 atoms): 133 s on one H100.", "r²SCAN+rVV10 force constants by finite differences in our DFT code, 4 runs (158 to 166 atoms): 2,672 to 8,582 s each on 16 vCPUs (AMD EPYC, AMD EPYC 9755, Intel Xeon).", "r²SCAN+rVV10 force constants by finite differences in our DFT code, 2 runs (4 to 8 atoms): 61 to 83 s each on 8 vCPUs (AMD EPYC, AMD EPYC 9755).", "single points of a molecule or a capped cluster in HSE06-D3(BJ), ωB97M-V, r²SCAN+rVV10, in a triple-zeta basis, in our DFT code, 3 runs (4 to 21 atoms): 3 to 73 s each on 8 vCPUs (AMD EPYC).", "single points of a molecule or a capped cluster in HSE06-D3(BJ), ωB97M-V, r²SCAN+rVV10, in a triple-zeta basis, in our DFT code, 3 runs (25 to 29 atoms): 58 to 131 s each on 16 vCPUs (AMD EPYC, Intel Xeon)."]}